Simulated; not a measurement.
{"capacitor": "A film of tetragonal (P4mm) BaTiO₃ (001), 17 cation planes thick, ending in BaO, at the polar bulk's lattice, between Au(001) electrodes", "model": "It's a periodic stack at 0 K, which starts as one domain with abrupt, coherent interfaces, though the search may move their outermost anions. One slab of the electrode joins the film's top to the next image's bottom, which shorts the capacitor. The cell's area is 15.7 Å², each plane has 1 of the film's cations, and the electrodes are strained onto it. All but three planes at each face of the film move sideways as one, so in its middle the octahedra can't tilt, nor the film polarise in its plane. Each electrode is centred on the fourfold axis of a simple perovskite's cell, and the stack is held to whatever symmetry it has.", "method": "Plane-wave PAW DFT in VASP 6.6.1 at 520 eV, with 6 irreducible k-points, Gaussian smearing of 0.15 eV and no spin. For each face the learned potential PET-MAD proposed structures, from the registries that keep a simple perovskite's fourfold axis, at one orientation of the electrode. Where it found several low ones, they were ranked by three DFT steps each, in a film of 9 cation planes whose middle was held as in the bulk. The whole stack's atoms and its third cell vector were then relaxed in r²SCAN+rVV10, with PET-MAD proposing the steps. Every other method is a single point on that structure. A barrier is the distance from the Fermi level to the film's band edge, extrapolated to its outermost cations along the straight line of the electrostatic potential at its middle's atoms, whose slope is the field. In a polar (001) fluorite that line is fitted with a tail from each face, which falls to 31% a plane, so its field is the one that the middle would have without the faces' distortions. r²SCAN+rVV10's edges are those of a crystal that repeats the film's middle, on a Γ-centred mesh and without spin–orbit coupling. Each other method's edges are those, moved by its difference from r²SCAN+rVV10 in the bulk. r²SCAN+rVV10, PBEsol, LDA and RPBE, whose gaps are too small, are each self-consistent in the whole stack, as is TASK, whose gap is wider. The values with HSE06's edges keep r²SCAN+rVV10's potential and Fermi level in the stack. The polarisation is the Berry phase of the crystal that repeats the middle, and the displacement field adds the electrons' response to the film's field, by PBEsol's optical permittivity. A layer's offset is null where it lacks a fifth or more of the bulk's anions. A contact is a pair within 1.2 times the sum of its covalent radii, and isn't a bond where anions lie between two metals.", "known_errors": "These ideal interfaces miss our marks against measured ones, which are rough, oxidised and full of defects. Our 52 barriers with HSE06's edges are a mean of 0.6 eV (28%) off, counting three that we couldn't calculate as wholly wrong, and their changes between electrodes 0.47 eV (94%), with 71% of signs right. In GaN the Fermi level always came out too near the valence band, by up to 1.2 eV. In our own tests, HSE06 in the whole stack differed from its edges alone by a mean of 0.15 eV, and by up to 0.7 (25%). An electrode twice as thick moved two stacks' barriers by up to 0.07 eV (3%), and Quantum ESPRESSO matched VASP's PBEsol barriers to a mean of 0.01 eV (under 1%). The barriers' changes on switching also miss our mark. Eight are a mean of 0.7 eV (130%) from measured ones, which is worse than guessing no change. SrRuO₃'s screening length on BaTiO₃ is 2.1 and 3.4 times two measured ones. An electrode twice as thick moved two stacks' changes by 0.05 eV (14 and 10%). Faces of nearly the same energy can have very different barriers, and the search can miss a lower one. Between HfO₂, Hf₀.₅Zr₀.₅O₂ and ZrO₂ on one electrode, beyond the usual shift between those films, 30% of the barriers differed by over 0.25 eV (14% of their mean), and the worst by 2.5 eV, which can reverse the change on switching. So such a difference may come from the face that was found, and not from the film or electrode.", "numerical_checks": "The relaxation took 10 DFT points, and left a largest force of 0.032 eV/Å. A single point with spin ended with no moment over 0.05 µB. A finer k-mesh moves PBEsol's barriers by up to 0.087 eV (4.8% of its gap), and the voltage across the film from -0.433 to -0.404 V (by 7%).", "the_film's_bulk": {"lattice": "stress-free", "atoms_in_its_cell": 5, "that_cell's_r²SCAN+rVV10_edges_A": [3.965, 3.965, 4.061], "angles_deg": [90.0, 90.0, 90.0], "gaps_eV": {"r²SCAN+rVV10": 2.23, "PBEsol": 1.83, "LDA": 1.78, "RPBE": 1.91, "TASK": 2.62, "HSE06": 3.33}, "the_polar_phase's_r²SCAN+rVV10_polarisation_across_the_film_uC_per_cm2": 34.4, "its_PBEsol_optical_permittivity": 5.65}, "the_electrodes": {"crystal": "fcc Au", "face": "Au(001)", "r²SCAN+rVV10_bulk_a_b_c_A": [4.112, 4.112, 4.112], "principal_strains_to_fit_the_film_percent": [-3.6, -3.6], "atomic_planes": 5, "atoms_in_its_first_plane": {"Au": 2}}, "on_switching": {"about": "The downward state is the upward one inverted. Each electrode keeps one registry in both polarities, but its bonding can change. The effective screening length is ε₀ times the barrier's change over the displacement field's, and is negative where that bonding outweighs the imperfect screening.", "either_electrode": {"electron_barrier_with_the_polarisation_pointing_away_less_towards_it_eV": {"r²SCAN+rVV10": 0.49, "PBEsol": 0.43, "LDA": 0.46, "RPBE": 0.48, "TASK": 0.54, "the_methods_agree_in_sign": "yes", "PBEsol_on_a_finer_k-mesh": 0.4}, "r²SCAN+rVV10_effective_screening_length_A": 0.079}}, "polarised_upwards": {"outcome": "It stays polar, with 82% of the bulk's polarisation across its middle.", "between_the_outermost_cation_planes_A": 32.19, "barriers_at_the_bottom_and_top_eV": {"HSE06's edges on r²SCAN+rVV10's line-up": {"for_electrons": [1.79, 1.3], "for_holes": [1.53, 2.02]}, "r²SCAN+rVV10": {"for_electrons": [1.4, 0.91], "for_holes": [0.82, 1.31]}, "PBEsol": {"for_electrons": [1.18, 0.74], "for_holes": [0.64, 1.07]}, "LDA": {"for_electrons": [1.13, 0.67], "for_holes": [0.64, 1.1]}, "RPBE": {"for_electrons": [1.23, 0.76], "for_holes": [0.67, 1.14]}, "TASK": {"for_electrons": [1.69, 1.14], "for_holes": [0.93, 1.47]}, "PBEsol_on_a_finer_k-mesh": {"for_electrons": [1.24, 0.83], "for_holes": [0.58, 0.98]}}, "upward_field_in_the_film_MV_per_cm": {"r²SCAN+rVV10": -1.5, "PBEsol": -1.3, "LDA": -1.4, "RPBE": -1.5, "TASK": -1.7}, "r²SCAN+rVV10_in_the_middle": {"upward_polarisation_of_its_structure_at_no_field_uC_per_cm2": 28.2, "upward_displacement_field_uC_per_cm2": 27.5, "strain_across_the_film_percent": -0.6}, "r²SCAN+rVV10_cation_planes_from_the_bottom": {"height_A": [0.0, 1.94, 3.94, 6.0, 7.96, 10.04, 12.0, 14.08, 16.04, 18.12, 20.07, 22.15, 24.11, 26.19, 28.15, 30.26, 32.19], "cations'_offset_above_their_layer's_anions_A": [0.18, 0.08, 0.12, 0.11, 0.1, 0.11, 0.1, 0.11, 0.09, 0.11, 0.09, 0.11, 0.09, 0.11, 0.1, 0.11, 0.12], "that_offset_in_the_bulk_A": [0.13, 0.14, 0.13, 0.14, 0.13, 0.14, 0.13, 0.14, 0.13, 0.14, 0.13, 0.14, 0.13, 0.14, 0.13, 0.14, 0.13], "states_at_the_Fermi_level_per_eV_and_cation": [0.0082, 0.017, 0.00031, 0.0016, 1.6e-05, 0.00013, 1.5e-06, 1.2e-05, 1.1e-07, 3e-06, 7e-08, 2e-05, 1.9e-06, 0.00024, 0.00012, 0.0028, 0.016], "cations'_mean_Bader_charge_e": [1.52, 2.3, 1.56, 2.3, 1.56, 2.3, 1.56, 2.3, 1.56, 2.3, 1.56, 2.3, 1.56, 2.3, 1.56, 2.29, 1.55]}, "r²SCAN+rVV10_interfaces": {"bottom": {"outermost_cations_to_the_electrode's_first_plane_A": 2.79, "that_plane's_buckling_A": 0.65, "outermost_non-metals'_heights_beyond_those_cations_A": {"O": [0.18]}, "contacts_from_the_film_to_the_electrode": [{"pair": "O–Au", "per_nm2": 6.4, "shortest_and_mean_A": [2.29, 2.29]}, {"pair": "Ba–Au", "per_nm2": 31.8, "shortest_and_mean_A": [3.12, 3.61]}], "Bader_charge_of_the_electrode's_nearer_half_e_per_nm2": -0.06, "outermost_non-metals'_mean_Bader_charges_e": {"O": -1.24}, "search": "PET-MAD relaxed 4 structures, and DFT tried 2. In J/m² over the chosen one, as the mean of both polarities, they had 0.15, 0.00 in r²SCAN+rVV10, roughly, and -0.05, 0.00 on PET-MAD."}, "top": {"outermost_cations_to_the_electrode's_first_plane_A": 3.22, "that_plane's_buckling_A": 0.16, "outermost_non-metals'_heights_beyond_those_cations_A": {"O": [-0.12]}, "contacts_from_the_film_to_the_electrode": [{"pair": "Ba–Au", "per_nm2": 31.8, "shortest_and_mean_A": [3.29, 4.03]}], "Bader_charge_of_the_electrode's_nearer_half_e_per_nm2": -1.39, "outermost_non-metals'_mean_Bader_charges_e": {"O": -1.25}, "search": "PET-MAD relaxed 4 structures, and DFT tried 2. In J/m² over the chosen one, as the mean of both polarities, they had 0.15, 0.00 in r²SCAN+rVV10, roughly, and -0.05, 0.00 on PET-MAD."}}, "r²SCAN+rVV10_structure": {"formula": "Ba9O25Ti8Au10", "cell_A": [[3.965, 0.0, 0.0], [0.0, 3.965, 0.0], [0.0, 0.0, 47.049]], "atoms_x_y_z_A": "Au 1.98 0.00 -5.08; Au 3.97 1.98 -5.08; Au 3.97 0.00 -3.12; Au 1.98 1.98 -2.47; O 1.98 1.98 -0.18; Ba 3.97 3.97 0.00; O 1.98 3.97 1.86; O 3.97 1.98 1.86; Ti 1.98 1.98 1.94; O 1.98 1.98 3.83; Ba 3.97 3.97 3.94; O 1.98 0.00 5.89; O 0.00 1.98 5.89; Ti 1.98 1.98 6.00; O 1.98 1.98 7.87; Ba 3.97 0.00 7.96; O 1.98 0.00 9.93; O 0.00 1.98 9.93; Ti 1.98 1.98 10.04; O 1.98 1.98 11.90; Ba 0.00 0.00 12.00; O 1.98 0.00 13.97; O 3.97 1.98 13.97; Ti 1.98 1.98 14.08; O 1.98 1.98 15.94; Ba 0.00 0.00 16.04; O 1.98 0.00 18.00; O 0.00 1.98 18.00; Ti 1.98 1.98 18.12; O 1.98 1.98 19.98; Ba 0.00 0.00 20.07; O 1.98 0.00 22.04; O 0.00 1.98 22.04; Ti 1.98 1.98 22.15; O 1.98 1.98 24.01; Ba 0.00 0.00 24.11; O 1.98 0.00 26.08; O 0.00 1.98 26.08; Ti 1.98 1.98 26.19; O 1.98 1.98 28.05; Ba 0.00 0.00 28.15; O 1.98 0.00 30.15; O 3.97 1.98 30.15; Ti 1.98 1.98 30.26; O 1.98 1.98 32.07; Ba 0.00 3.97 32.19; Au 1.98 1.98 35.33; Au 0.00 0.00 35.48; Au 1.98 0.00 37.61; Au 0.00 1.98 37.61; Au 1.98 1.98 39.79; Au 3.97 0.00 39.79"}}, "run_times": ["r²SCAN+rVV10 relaxation of the film's bulk crystal in VASP (5 atoms): 494 s on 32 vCPUs (AMD EPYC).", "r²SCAN+rVV10, PBEsol, LDA, RPBE, TASK band edges of the film's bulk crystal in VASP (5 atoms): 51 s on 32 vCPUs (AMD EPYC).", "HSE06 band edges of the film's bulk crystal in VASP (5 atoms): 881 s on 32 vCPUs (AMD EPYC).", "r²SCAN+rVV10 Berry phases and PBEsol optical permittivity of the film's bulk crystal in VASP (5 atoms): 1,003 s on 32 vCPUs (AMD EPYC).", "r²SCAN+rVV10 relaxation of an electrode's bulk crystal in VASP (4 atoms): 206 s on 16 vCPUs (AMD EPYC).", "search for an interface's structure with the learned potential PET-MAD, 2 runs (27 atoms): 23 to 27 s each on 8 vCPUs (AMD EPYC).", "first relaxation of a capacitor with the learned potential PET-MAD, 3 runs (32 to 52 atoms): 12 to 15 s each on 8 vCPUs (AMD EPYC, Intel Xeon).", "r²SCAN+rVV10 relaxation of a capacitor in VASP, with steps from PET-MAD, 4 runs (32 to 52 atoms): 795 to 3,160 s each on 32 vCPUs (AMD EPYC, Intel Xeon).", "r²SCAN+rVV10 single point of a capacitor in VASP, with Bader charges by critic2 (52 atoms): 489 s on 32 vCPUs (AMD EPYC).", "PBEsol, LDA, RPBE single points of a capacitor in VASP (52 atoms): 320 s on 32 vCPUs (AMD EPYC).", "PBEsol single point of a capacitor in VASP (52 atoms): 186 s on 32 vCPUs (AMD EPYC).", "r²SCAN+rVV10 single point of a capacitor with spin in VASP (52 atoms): 1,750 s on 32 vCPUs (Intel Xeon).", "TASK single point of a capacitor in VASP (52 atoms): 306 s on 32 vCPUs (AMD EPYC).", "r²SCAN+rVV10 band edges and Berry phase of a crystal that repeats the film's middle in VASP (5 atoms): 77 s on 32 vCPUs (Intel Xeon)."]}